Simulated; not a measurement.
{"formula": "Ba2MgZn3Sn4", "space_group": "P-4m2", "property": "optical response and colour of a metal", "method": {"name": "r²SCAN", "program": "dft", "known_error": "In our tests on 21 metals, its reflectance near 633 nm missed the measured one by 4 percentage points in the median, but by 19 to 28 in copper, TiN and AuAl₂, and in an earlier test by 38 in VN."}, "notes": ["The spectrum is that of independent particles, without local fields or spin–orbit coupling. The free electrons' damping isn't calculated, but taken as 0.1 eV. The transitions between bands are smeared by 0.1 eV, and their lifetimes, which would smooth peaks and dips, are left out.", "A reflectance is a flat surface's at normal incidence, and the colour is that of its mirror reflection in daylight. They and ε are means over polarisations. The film is free-standing and has that mean ε, and the sunlight is AM1.5G. The sphere is far smaller than the wavelength, and a value for a range is a mean over photon energy.", "The lowest plasmon is taken as the first energy at which ε₁ rises through zero with an ε₂ under 2, or under 5 if that zero is sharp. The strongest peak of energy loss can lie far higher. Over 8 eV ε₁ often grazes zero, so the plasmon can be many eV wide, and another zero could have counted. Its energy hasn't been tested against measurement."], "structure": {"cell": {"a": 4.764, "c": 11.633}, "sites": [["Ba", "2g", 0, 0.5, 0.2521], ["Mg", "1a", 0, 0, 0], ["Zn", "1b", 0.5, 0.5, 0], ["Zn", "2g", 0, 0.5, 0.6326], ["Sn", "1c", 0.5, 0.5, 0.5], ["Sn", "1d", 0, 0, 0.5], ["Sn", "2g", 0, 0.5, 0.8632]], "relaxed_in": "r²SCAN", "starting_structure": "a calculated one from the Alexandria database"}, "values": {"unscreened_plasma_energy_of_free_electrons_eV": 4.3, "least_unscreened_plasma_energy_over_polarisations_eV": 1.22, "polarisation_of_plasmon_and_onset": "across c", "lowest_plasmon_eV": 11.34, "interband_onset_eV": null, "reflectance_percent": {"450 nm": 58, "550 nm": 53, "633 nm": 49, "650 nm": 48}, "permittivity_at_633_nm": {"ε1": 8.7, "ε2": 21}, "interband_ε2": {"0.5 eV": 27, "0.75 eV": 16, "1 eV": 11, "1.25 eV": 12, "1.5 eV": 16, "2 eV": 21, "3 eV": 18, "5 eV": 5.5}, "colour_CIELAB": {"L*": 78, "a*": -1, "b*": -5, "C*": 5}, "sunlight_absorbed_by_an_opaque_piece_percent": 45, "daylight_through_a_10_nm_film_percent": 19, "width_of_hyperbolic_range_eV": 0.26, "absorption_of_a_small_sphere_in_water_um2_per_um3": {"400 to 700 nm": 11, "700 to 1350 nm": 6.7}, "mean_interband_ε2_from_800_to_2500_nm": 15}, "ground_state": {"method": "r²SCAN", "program": "dft", "energy_above_hull_meV_per_atom": 8, "magnetic_order": "none"}, "notes_on_the_results": {"notes": ["The free electrons' plasma energy is 4.30 eV (5.2 across c and 1.2 along c). The plasmon is given for light polarised across c, where the crystal conducts best. That polarisation's ε₁ first rises through zero at 1.36 eV, but with an ε₂ of 13 that is too damped to count as a plasmon. The lowest zero that is sharp, or has little loss, is the plasmon at 11.34 eV.", "Up to 8 eV, the mean ε₂ of the transitions between bands has a local peak of 23 at 2.4 eV. For light polarised across c, the ε₂ of the transitions between bands is already over 1 at 0.3 eV, the lowest energy that is looked at, so no onset is given. A clear window, in which it stays under 1 just above the plasmon, is looked for only where the plasmon lies under 5 eV.", "At 633 nm, by axis, ε is 8.9 + 16i across c and 8.3 + 31i along c. Depending on the polarisation, it reflects 45% across c and 57% along c, a contrast of 12 points.", "The absorption of a small sphere of it in water has no strong, clear peak between 0.5 and 5 eV, but rises to 88 μm² per μm³ by 5 eV. The sphere's plasmon needs ε₁ near −3.5 and a small ε₂.", "From 0.82 eV to 1.08 eV the crystal is hyperbolic: ε₁ is negative for one polarisation and positive for another, and in both larger in size than ε₂. The loss matters least at 0.90 eV, where ε is −23 + 18i across c and 17 + 12i along c. Its lower end is set by the positive ε₁, and just beyond it ε is 16 + 16i along c. Its upper end is set by the negative ε₁, and just beyond it ε is −11 + 12i across c."]}, "run_times": {"this_property": ["r²SCAN single point with independent-particle optics (10 atoms, 256 k-points, 83 empty bands, k·p interpolation between the k-points): 50 min on 4 vCPUs (AMD EPYC)."]}}